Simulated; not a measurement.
{"formula": "ScTi5Pd6", "space_group": "Immm", "property": "orbital make-up of the electronic states", "method": {"name": "r²SCAN, with Löwdin's projections of the states", "program": "our DFT code", "known_error": "In our tests on 61 crystals, our DFT code and VASP agreed within 0.05 eV on a centre and 1 point on a share nine times in ten, but another choice of orbitals often changes a share by 10 to 60% of itself, and typically moves a centre by 0.1 eV, or by 0.3 for an early metal's d and 0.7 for a metal's p."}, "notes": ["Our DFT code projects the states on free atoms' orbitals, made orthogonal by Löwdin's method, and our own script averages over energy, so counts and shares are approximate.", "A shell's centre is the mean energy of the middle 80% of its filled states, over all its element's atoms, and its marks are the means around their 10% and 90% points. Its count includes its share of the bonds, so a formally empty shell has one too.", "Energies are from the Fermi level, and states are counted down to −12 eV, or −17 for Sc 3d and Ti 3d. A shell may have gaps between its marks, so its centre is a mean and needn't be a level. Weight in a distant band can pull a mark far out, and the centre too.", "Densities of states are of both spins, and are converged to about 5%, except beside narrow peaks and in dips. Those at the Fermi level are averaged over about 0.1 eV, so beside a steep edge they take in its tail.", "The rest of the states lies in shells that aren't named, such as most elements' outer s, or in no orbital, as between the atoms. Most metals' empty p shells aren't projected on, so their neighbours' counts and shares take in part of that weight.", "The d shell of Sc is wide enough to take in part of the neighbours' states, so its weight in the filled states and at the Fermi level can be too high.", "The remaining notes are on the crystal's structure and ground state.", "r²SCAN can give a metal moments that are too large, or that the real one lacks, and can choose the wrong order."], "caution": "The crystal's structure or ground state is in some doubt; see the notes after the results.", "structure": {"cell": {"a": 4.109, "b": 7.562, "c": 12.259}, "sites": [["Sc", "2a", 0, 0, 0], ["Ti", "2d", 0.5, 0, 0.5], ["Ti", "4i", 0, 0, 0.3403], ["Ti", "4j", 0.5, 0, 0.1832], ["Pd", "4h", 0, 0.2579, 0.5], ["Pd", "8l", 0, 0.2433, 0.1678]], "relaxed_in": "r²SCAN", "starting_structure": "a calculated one from the Alexandria database"}, "values": {"filled_shells": {"Sc 3d": {"electrons_per_atom": 1.8, "centre_eV": -2.56, "lower_mark_eV": -4.9, "upper_mark_eV": -0.3}, "Ti 3d": {"electrons_per_atom": 2.8, "centre_eV": -1.79, "lower_mark_eV": -4.7, "upper_mark_eV": -0.2}, "Pd 4d": {"electrons_per_atom": 9.2, "centre_eV": -3.84, "lower_mark_eV": -5.0, "upper_mark_eV": -2.4}}, "states_at_the_fermi_level_per_eV_per_atom": 0.85, "mean_states_per_eV_per_atom_in_ranges_from_the_fermi_level": {"−1.5 to 0 eV": 0.75, "−0.3 to 0 eV": 0.82, "0 to 0.3 eV": 0.85, "0 to 1.5 eV": 1.09}, "shares_at_the_fermi_level_percent": {"Ti 3d": 63, "Pd 4d": 16, "Sc 3d": 6, "the rest": 14}, "states_at_the_fermi_level_per_eV_per_atom_of_its_element": {"Sc 3d": 0.64, "Ti 3d": 1.29, "Pd 4d": 0.28}}, "ground_state": {"method": "r²SCAN", "program": "our DFT code", "energy_above_hull_meV_per_atom": 46, "magnetic_order": "antiferromagnetic", "kind_of_order_is_decided_in_this_method": false}, "notes_on_the_results": {"notes": ["Within 1.5 eV of the Fermi level the density of states, per eV and atom and averaged over about 0.1 eV, is highest (1.32) at +0.75 eV. Within 1.5 eV of the Fermi level it is lowest (0.49) at the lower end of that range.", "The remaining notes are on the crystal's structure and ground state.", "The magnetic order is undecided, since the lowest states are too close to rank with confidence."]}, "run_times": {"this_property": ["Our DFT code, r²SCAN single point with density of states (24 atoms, 135 k-points, 864-point k-mesh for the density of states, spin-polarised): 3.4 min on 16 vCPUs (Intel Xeon)."]}}